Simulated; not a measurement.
{"formula": "Y2PS", "space_group": "R-3m", "property": "electric field gradients and quadrupole couplings", "method": {"name": "r²SCAN", "program": "dft", "known_error": "In our tests on 74 crystals, 83 quadrupole couplings of various elements lay typically 10% from the measured ones, and within 25% four times in five, though small ones can be far off."}, "notes": ["The gradients are for atoms at rest. Vzz is the tensor's principal value of largest size. A coupling is the size of eQVzz/h, for the isotope's tabulated quadrupole moment Q (Stone, IAEA, INDC(NDS)-0833, 2021)."], "caution": "Some of these results are doubtful; see the notes after them.", "structure": {"cell": {"a": 3.965, "c": 19.459}, "sites": [["Y", "6c", 0, 0, 0.253], ["P", "3a", 0, 0, 0], ["S", "3b", 0, 0, 0.5]], "relaxed_in": "r²SCAN", "starting_structure": "a calculated one from the Materials Project"}, "values": {"sites": {"Y": {"Vzz_1e21_V_per_m2": 0.51, "asymmetry": 0.0}, "P": {"Vzz_1e21_V_per_m2": 0.58, "asymmetry": 0.0}, "S": {"Vzz_1e21_V_per_m2": -0.76, "asymmetry": 0.0, "Vzz_axis": "along c", "isotope": "33S", "quadrupole_coupling_size_MHz": 1.28, "highest_NQR_line_MHz": 0.639}}}, "ground_state": {"method": "r²SCAN", "program": "dft", "energy_above_hull_meV_per_atom": 0, "magnetic_order": "none"}, "notes_on_the_results": {"notes": ["By Löwdin's projections, S's p orbital along the axis of Vzz holds 1.60 electrons, and the two across it 1.60 each on average. These counts move charge from anions to cations, so they compare only between sites with like neighbours, and to about 0.03 electron. In our tests an imbalance of under 0.2 electron followed the gradient poorly.", "At Y and P, a coarser mesh of k-points may change the gradient by up to a quarter, or by 0.04 × 10²¹ V/m² where it is small."]}, "run_times": {"this_property": ["r²SCAN single point with electric field gradients, 2 runs (4 atoms): 7 s (5,324 k-points) and 12 s (10,976 k-points) on 16 vCPUs (AMD EPYC).", "r²SCAN single point (4 atoms, 2,704 k-points): 16 s on 4 vCPUs (AMD EPYC).", "Together these used 6.1 vCPU-minutes."]}}